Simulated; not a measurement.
{"formula": "La6RuRh2Pt", "space_group": "R3", "property": "Bader charges", "method": {"name": "r²SCAN, with Bader's analysis of the density", "program": "our DFT code", "known_error": "In our tests on over 100 crystals, our DFT code's and VASP's mean charges of an element differed by 0.01 e in the median, and by about 0.3 e at most, in perchlorates, where our DFT code's match a calculation with all the electrons."}, "notes": ["A Bader charge is not an oxidation state: in a salt it's usually smaller, and in an alloy it also counts how the atoms share the space.", "Our own script averages the atoms' charges, and gives any maximum of the density on a bond between two like atoms of a non-metal or metalloid to those atoms.", "Electrons between the atoms, as in an electride, count as an atom's unless the density has a maximum there.", "The values leave out spin–orbit coupling."], "structure": {"cell": {"a": 7.202, "c": 19.869}, "sites": [["La", "9b", 0.002, 0.6614, 0], ["La", "9b", 0.0094, 0.3364, 0.1629], ["Ru", "3a", 0, 0, 0.4111], ["Rh", "3a", 0, 0, 0.2501], ["Rh", "3a", 0, 0, 0.7526], ["Pt", "3a", 0, 0, 0.9129]], "relaxed_in": "r²SCAN", "starting_structure": "a calculated one from the Alexandria database"}, "values": {"mean_charges_e": {"La": 1.15, "Ru": -1.78, "Rh": -1.69, "Pt": -1.75}, "mean_basin_volumes_Å3": {"La": 28.1, "Ru": 31.7, "Rh": 31.6, "Pt": 34.0}}, "ground_state": {"method": "r²SCAN", "program": "our DFT code", "energy_above_hull_meV_per_atom": 44, "magnetic_order": "none"}, "run_times": {"this_property": ["Our DFT code, r²SCAN single point with Bader charges (10 atoms, 7×7×7 k-mesh): 22 s on 16 vCPUs (AMD EPYC)."]}}